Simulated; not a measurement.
{"formula": "Pd9PtAl2", "space_group": "P4/mmm", "property": "optical response and colour of a metal", "method": {"name": "r²SCAN", "program": "dft", "known_error": "In our tests on 21 metals, its reflectance near 633 nm missed the measured one by 4 percentage points in the median, but by 19 to 28 in copper, TiN and AuAl₂, and in an earlier test by 38 in VN."}, "notes": ["The spectrum is that of independent particles, without local fields or spin–orbit coupling. The free electrons' damping isn't calculated, but taken as 0.1 eV. The transitions between bands are smeared by 0.1 eV, and their lifetimes, which would smooth peaks and dips, are left out.", "A reflectance is a flat surface's at normal incidence, and the colour is that of its mirror reflection in daylight. They and ε are means over polarisations. The film is free-standing and has that mean ε, and the sunlight is AM1.5G. The sphere is far smaller than the wavelength, and a value for a range is a mean over photon energy.", "The lowest plasmon is taken as the first energy at which ε₁ rises through zero with an ε₂ under 2, or under 5 if that zero is sharp."], "structure": {"cell": {"a": 3.897, "c": 11.574}, "sites": [["Pd", "1a", 0, 0, 0], ["Pd", "2e", 0, 0.5, 0.5], ["Pd", "2g", 0, 0, 0.3358], ["Pd", "4i", 0, 0.5, 0.173], ["Pt", "1c", 0.5, 0.5, 0], ["Al", "2h", 0.5, 0.5, 0.3344]], "relaxed_in": "r²SCAN", "starting_structure": "a calculated one from the Alexandria database"}, "values": {"unscreened_plasma_energy_of_free_electrons_eV": 3.87, "least_unscreened_plasma_energy_over_polarisations_eV": 3.43, "polarisation_of_plasmon_and_onset": "across c", "lowest_plasmon_eV": null, "interband_onset_eV": null, "reflectance_percent": {"450 nm": 58, "550 nm": 62, "633 nm": 68, "650 nm": 69}, "permittivity_at_633_nm": {"ε1": -12, "ε2": 19}, "interband_ε2": {"0.5 eV": 122, "0.75 eV": 76, "1 eV": 57, "1.25 eV": 43, "1.5 eV": 32, "2 eV": 18, "3 eV": 11, "5 eV": 5.3}, "plasmonic_quality_−ε1/ε2_at_633_nm": 0.65, "colour_CIELAB": {"L*": 84, "a*": 1, "b*": 4, "C*": 4}, "sunlight_absorbed_by_an_opaque_piece_percent": 31, "daylight_through_a_10_nm_film_percent": 24, "width_of_hyperbolic_range_eV": 0.0, "absorption_of_a_small_sphere_in_water_um2_per_um3": {"400 to 700 nm": 17, "700 to 1350 nm": 3.3}, "mean_interband_ε2_from_800_to_2500_nm": 61}, "ground_state": {"method": "r²SCAN", "program": "dft", "energy_above_hull_meV_per_atom": 43, "magnetic_order": "none"}, "notes_on_the_results": {"notes": ["The free electrons' plasma energy is 3.87 eV (4.1 across c and 3.4 along c). The plasmon is given for light polarised across c, where the crystal conducts best. That polarisation's ε₁ first rises through zero at 7.05 eV, but with an ε₂ of 3.3 that is too damped to count as a plasmon. With such a loss a zero counts only if its width is under a fifth of its energy, and this one's width is more than that energy. That polarisation has no plasmon up to 24 eV.", "For light polarised across c, the ε₂ of the transitions between bands is already over 1 at 0.3 eV, the lowest energy that is looked at, so no onset is given.", "At 633 nm, depending on the polarisation, it reflects 69% across c and 66% along c, a contrast of 3 points.", "The absorption of a small sphere of it in water has no strong, clear peak between 0.5 and 5 eV, but rises to 84 μm² per μm³ by 5 eV. The sphere's plasmon needs ε₁ near −3.5 and a small ε₂.", "From 7.06 eV to 7.44 eV, ε₁ is negative for one polarisation and positive for another. But to count as hyperbolic it has to be larger in size than ε₂ in both, and no such range is 0.05 eV wide. Within that stretch it comes nearest at 7.24 eV, where ε is 0.19 + 3.3i across c and −0.17 + 3.5i along c."]}, "run_times": {"this_property": ["r²SCAN single point with independent-particle optics (12 atoms, 324 k-points, 162-point k-mesh for the optics, 199 bands, k·p interpolation between the k-points): 77 s on 4 vCPUs (AMD EPYC)."]}}